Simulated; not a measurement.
{"formula": "Li2PdF6", "space_group": "P4_2/mnm", "property": "lattice thermal conductivity", "of": {"temperature_K": 300}, "method": {"name": "the phonons' Boltzmann equation with three-phonon, four-phonon and isotope scattering, and wave-like tunnelling between branches, on forces from r²SCAN", "program": "The DFT code, phono3py 4.13 and FourPhonon 1.3, with our own scripts for the force constants", "known_error": "In our test of r²SCAN near 300 K on 7 crystals with such strongly damped phonons, it was typically a factor of 1.4 from the measured value, and mostly too low."}, "notes": ["The crystal is taken as perfectly ordered, and any mixing of its elements on one kind of site, as in a solid solution, would usually lower the conductivity, and greatly if their masses differ widely.", "The conductivity is a mean over directions, for the perfect lattice as it is at 0 K, whether or not that survives to this temperature.", "The force constants were fitted to the forces in 66 randomly displaced supercells, with Born charges found by perturbation theory with r²SCAN.", "The strongest bonds set the cubic forces' share, which says little of a loosely held atom.", "The carriers' medians are weighted by the heat that each mode carries, and that of the free path needn't be the product of the other two. These medians follow whichever modes still carry the heat, so more scattering can raise them.", "Branches are counted from the lowest at each wavevector.", "The phonons' mesh has 405 wavevectors, and a listed mode's share of the heat is that of all its equivalent wavevectors together. The modes nearest Γ also stand for the longer waves that the mesh misses, so their shares, and those of the lowest frequencies, depend on the mesh.", "Tunnelling between branches is in the conductivity, and is left out of the shares of the heat and of the medians.", "An element's sites are numbered in the order in which the structure lists them.", "Wavevectors q are in the reciprocal axes of the conventional cell.", "The remaining notes are on the crystal's structure and ground state.", "In our tests on compounds of Rh, Ir, Pd, Pt or Au with oxygen or a halogen, the gap in r²SCAN was typically 30 to 50% narrower than HSE06's, which may itself be too wide."], "caution": "Some of these results are doubtful; see the notes after them.", "structure": {"cell": {"a": 4.614, "c": 9.011}, "sites": [["Li", "4e", 0, 0, 0.3363], ["Pd", "2a", 0, 0, 0], ["F", "4f", 0.2939, 0.2939, 0], ["F", "8j", 0.3064, 0.3064, 0.3397]], "relaxed_in": "r²SCAN", "starting_structure": "a calculated one from the Materials Project"}, "values": {"conductivity_W_per_m_K": 3.2, "conductivity_by_axis_W_per_m_K": {"a": 3.3, "b": 3.3, "c": 3.1}, "isotopically_pure_conductivity_W_per_m_K": 3.3, "conductivity_in_100_nm_grains_W_per_m_K": 2.7, "conductivity_by_axis_within_one_100_nm_grain_W_per_m_K": {"a": 2.9, "b": 2.9, "c": 2.5}, "frequency_below_which_heat_is_carried_in_100_nm_grains_cm-1": {"50%": 76, "90%": 217}, "percent_of_heat_by_the_lowest_three_branches_in_100_nm_grains": 54, "lattice_thermal_diffusivity_mm2_per_s": 1.0, "isochoric_heat_capacity_MJ_per_m3_K": 3.12, "heat_carriers": {"median_free_path_nm": 10, "median_speed_km_per_s": 2.5, "median_lifetime_ps": 3.6, "percent_of_heat_capacity_that_carries_half_the_heat": 1.7}, "frequency_below_which_heat_is_carried_cm-1": {"50%": 68, "90%": 207}, "percent_of_heat_by_frequency_cm-1": {"0 to 50": 34, "50 to 100": 40, "100 to 150": 13, "150 to 200": 2, "200 to 250": 5, "250 to 300": 2, "over 300": 3}, "percent_of_heat_by_branch": {"1": 31, "2": 15, "3": 14, "4": 7, "5": 4, "6": 4, "7 to 54": 24}, "modes_that_carry_the_most_heat": [{"branch": 1, "at": "q = (1/9, 0, 0)", "equivalent_wavevectors": 4, "frequency_cm-1": 23, "speed_km_per_s": 2.8, "lifetime_ps": 34, "percent_of_heat": 3.8}, {"branch": 3, "at": "q = (1/9, 0, 0)", "equivalent_wavevectors": 4, "frequency_cm-1": 34, "speed_km_per_s": 4.1, "lifetime_ps": 12, "percent_of_heat": 3.0}, {"branch": 1, "at": "q = (1/9, 0, 1/5)", "equivalent_wavevectors": 8, "frequency_cm-1": 30, "speed_km_per_s": 2.7, "lifetime_ps": 16, "percent_of_heat": 2.7}, {"branch": 1, "at": "q = (1/9, 1/9, 1/5)", "equivalent_wavevectors": 8, "frequency_cm-1": 31, "speed_km_per_s": 2.6, "lifetime_ps": 18, "percent_of_heat": 2.6}, {"branch": 3, "at": "q = (1/9, 0, 1/5)", "equivalent_wavevectors": 8, "frequency_cm-1": 51, "speed_km_per_s": 4.3, "lifetime_ps": 5.4, "percent_of_heat": 2.3}, {"branch": 1, "at": "q = (1/9, 1/9, 0)", "equivalent_wavevectors": 4, "frequency_cm-1": 22, "speed_km_per_s": 2.2, "lifetime_ps": 36, "percent_of_heat": 2.3}, {"branch": 1, "at": "q = (0, 0, 1/5)", "equivalent_wavevectors": 2, "frequency_cm-1": 21, "speed_km_per_s": 2.8, "lifetime_ps": 44, "percent_of_heat": 2.2}, {"branch": 2, "at": "q = (0, 0, 1/5)", "equivalent_wavevectors": 2, "frequency_cm-1": 21, "speed_km_per_s": 2.8, "lifetime_ps": 44, "percent_of_heat": 2.2}], "heat_capacity_weighted_anharmonic_linewidth_percent_of_frequency": 4.6, "cubic_forces_at_classical_thermal_displacements_percent_of_harmonic": 17, "four_phonon_percent_of_heat_carrying_phonons_scattering": 15, "tunnelling_percent_of_conductivity": 12}, "ground_state": {"method": "r²SCAN", "program": "dft", "energy_above_hull_meV_per_atom": 0, "magnetic_order": "none"}, "notes_on_the_results": {"notes": ["The conductivity would be 19% higher without four-phonon scattering, and 1% lower in the relaxation-time approximation.", "Our own correction for the longest sound waves, which phono3py's mesh samples poorly, gives 10% of the conductivity.", "The grains' walls are taken to scatter every phonon. The conductivity in grains includes 0.37 W/(m K) of tunnelling, which was calculated again with the walls' scattering added to the modes' widths. The values by axis within one grain include tunnelling.", "Tunnelling isn't calculated again for the mean values without four-phonon scattering and with one isotope of each element, but is held at 0.37 W/(m K).", "By the fitted force constants, the lowest optical mode at Γ is 42 cm⁻¹, moving the atoms mostly perpendicular to c, with 100% of its kinetic energy on F (58% on F2 and 42% on F1); and the lowest mode of the waves that double the cell, at Z, is 50 cm⁻¹, moving the atoms mostly perpendicular to c, with 48% of its kinetic energy on F (31% on F2 and 17% on F1) and 46% on Pd. A mode can be low because its atoms are heavy, so these shares needn't show which atom is held most loosely.", "At 300 K its phonons are strongly damped. Heat then also shifts their frequencies, which is left out, and can change the value by a third or more.", "A separate calculation of its harmonic spectrum, by frozen waves, found no imaginary mode at its own wavevectors."]}, "run_times": {"this_property": ["Drawing of randomly displaced supercells: 2 s on 4 vCPUs (AMD EPYC).", "r²SCAN single point, 20 runs: from 16 s (72 atoms, 4 k-points) to 26 s (54 atoms, 2×2×2 k-mesh) on 4 vCPUs (AMD EPYC), summing to 7.0 min.", "r²SCAN single point, 50 runs: from 7 s (90 atoms, 3 k-points) to 17 s (90 atoms, 2×2×2 k-mesh) on 16 vCPUs (AMD EPYC), summing to 9.2 min.", "r²SCAN DFPT permittivity and Born charges with their ground state (18 atoms, 72 k-points, further k-points of its own for the field's response): 15 s on 16 vCPUs (AMD EPYC).", "phono3py and FourPhonon, phonon Boltzmann transport with three-phonon scattering and randomly sampled four-phonon processes, after a fit of force constants to given forces (18 atoms, 405 three-phonon q-points): 2.8 min on 16 vCPUs (AMD EPYC).", "Together these used 3.7 vCPU-hours."]}}